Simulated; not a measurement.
{"formula": "Sr3NiC4", "space_group": "C2/m", "property": "band gap", "method": {"name": "HSE06, without phonons or spin–orbit coupling", "program": "dft", "known_error": "In our tests HSE06 closed several narrow gaps, of up to 0.3 eV, and an optical one of 0.75 eV. A zero can also be false where the real crystal has a lower symmetry."}, "values": {"band_gap_eV": 0.0}, "structure": {"cell": {"a": 16.243, "b": 3.852, "c": 4.704, "beta": 100.73}, "sites": [["Sr", "2a", 0, 0, 0], ["Sr", "4i", 0.1727, 0, 0.7099], ["Ni", "2d", 0, 0.5, 0.5], ["C", "4i", 0.3438, 0, 0.789], ["C", "4i", 0.4082, 0, 0.6598]], "relaxed_in": "r²SCAN", "starting_structure": "a calculated one from the Alexandria database"}, "ground_state": {"method": "r²SCAN", "program": "dft", "energy_above_hull_meV_per_atom": 25, "band_gap_eV": 0.0, "magnetic_order": "none"}, "run_times": {"this_property": ["HSE06 single point with band energies (8 atoms, 120 k-points, bands at 8 k-points): 19 s on 16 vCPUs (AMD EPYC)."]}}